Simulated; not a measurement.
{"formula": "Sr2UN3", "space_group": "Fddd", "property": "electric field gradients and quadrupole couplings", "method": {"name": "r²SCAN", "program": "dft", "known_error": "In our tests on 74 crystals, none a known magnet or with a U, 83 quadrupole couplings lay typically 10% from the measured ones, but small ones can be far off, and in four salts with nearly degenerate d orbitals Fe's Mössbauer splittings were mostly 1.6 to 3 times too large."}, "notes": ["The gradients are for atoms at rest. Vzz is the tensor's principal value of largest size. A coupling is the size of eQVzz/h, for the isotope's tabulated quadrupole moment Q (Stone, IAEA, INDC(NDS)-0833, 2021). A site's number counts its element's sites in the structure's order.", "Spin–orbit coupling is left out, which can move the gradients at and beside U. In our tests it moved some heavy elements' by next to nothing, and Bi's in Bi₂Se₃ by over half.", "The gradients are those of the magnetic state, whose order, uneven filling of the orbitals or slight distortion can give a site a gradient or an asymmetry that the structure's symmetry forbids. Where it makes a site's atoms differ, the largest is given. An NQR line leaves out the hyperfine field of that order, which would split it.", "The remaining notes are on the crystal's structure and ground state.", "A partly filled 5f shell has several states in r²SCAN, and a calculation can end in one that is up to 0.1 eV per atom above the lowest, with another gap and another ranking of the magnetic orders. In our tests against measurement, r²SCAN bound U₂N₃ too strongly, by 0.12 to 0.15 eV per atom, though it had UN's formation energy right.", "The ground state's moments on uranium are the spins alone, without the orbital moments that spin–orbit coupling brings. The real moments on uranium, and their order, may be quite different, or they may vanish.", "r²SCAN puts the filled 5f levels of uranium too high and the empty ones too low, so the real gap may be much wider than r²SCAN's.", "With spin–orbit coupling a gap in r²SCAN is usually too narrow, so it needn't be nearer the real one than the gap without.", "r²SCAN can choose the wrong magnetic order, or give one to a crystal that really has none."], "caution": "Some of these results are doubtful; see the notes after them.", "structure": {"origin_choice": 2, "cell": {"a": 7.291, "b": 10.301, "c": 21.591}, "sites": [["Sr", "16g", 0.125, 0.125, 0.0428], ["Sr", "16g", 0.125, 0.125, 0.374], ["U", "16g", 0.125, 0.125, 0.5413], ["N", "16e", 0.4246, 0.125, 0.125], ["N", "32h", 0.1014, 0.3521, 0.7184]], "relaxed_in": "r²SCAN", "starting_structure": "a guess, made by putting other elements into another crystal's structure, and relaxing or resizing it with learned potentials"}, "values": {"sites": {"Sr1": {"Vzz_1e21_V_per_m2": -9.41, "asymmetry": 0.18, "isotope": "87Sr", "quadrupole_coupling_size_MHz": 69.4, "highest_NQR_line_MHz": 11.5}, "Sr2": {"Vzz_1e21_V_per_m2": 9.18, "asymmetry": 0.99, "isotope": "87Sr", "quadrupole_coupling_size_MHz": 67.7, "highest_NQR_line_MHz": 10.3}, "U": {"Vzz_1e21_V_per_m2": null}, "N1": {"Vzz_1e21_V_per_m2": -0.71, "asymmetry": 0.91, "Vzz_axis": "at 49° to its shortest bond (to U)", "isotope": "14N", "quadrupole_coupling_size_MHz": 0.348, "highest_NQR_line_MHz": 0.341}, "N2": {"Vzz_1e21_V_per_m2": 0.68, "asymmetry": 0.37, "Vzz_axis": "at 65° to its shortest bond (to U)", "isotope": "14N", "quadrupole_coupling_size_MHz": 0.334, "highest_NQR_line_MHz": 0.282}}}, "ground_state": {"method": "r²SCAN", "program": "dft", "energy_above_hull_meV_per_atom": 0, "magnetic_order": "antiferromagnetic"}, "notes_on_the_results": {"notes": ["In 10²¹ V/m², Vzz comes out as +33.4 (asymmetry 0.00) at U. That isn't given as a value, since the f shell may be partly filled, and this calculation can't be relied on for which of its orbitals are filled.", "By Löwdin's projections, N1's p orbital along the axis of Vzz holds 1.36 electrons, and the two across it 1.36 each on average; N2's p orbital along the axis of Vzz holds 1.34 electrons, and the two across it 1.36 each on average. These counts move charge from anions to cations, so they compare only between sites with like neighbours, and to about 0.03 electron. In our tests an imbalance of under 0.2 electron followed the gradient poorly.", "Where the asymmetry is near 1, Vzz's sign and axis say little."]}, "run_times": {"this_property": ["r²SCAN single point with electric field gradients (24 atoms, 96 k-points, spin-polarised): 1.9 min on 16 vCPUs (Intel Xeon).", "r²SCAN single point (24 atoms, 96 k-points, spin-polarised): 86 s on 16 vCPUs (AMD EPYC).", "Together these used 54 vCPU-minutes."]}}